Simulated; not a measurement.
{"formula": "Sc8MgC4", "space_group": "C2/m", "property": "orbital make-up of the electronic states", "method": {"name": "r²SCAN, with Löwdin's projections of the states", "program": "our DFT code", "known_error": "In our tests on 61 crystals, our DFT code and VASP agreed within 0.05 eV on a centre and 1 point on a share nine times in ten, but another choice of orbitals often changes a share by 10 to 60% of itself, and typically moves a centre by 0.1 eV, or by 0.3 for an early metal's d and 0.7 for a metal's p."}, "notes": ["Our DFT code projects the states on free atoms' orbitals, made orthogonal by Löwdin's method, and our own script averages over energy, so counts and shares are approximate.", "A shell's centre is the mean energy of the middle 80% of its filled states, over all its element's atoms, and its marks are the means around their 10% and 90% points. Its count includes its share of the bonds, so a formally empty shell has one too.", "Energies are from the Fermi level, and states are counted down to −17 eV. A shell may have gaps between its marks, so its centre is a mean and needn't be a level. Weight in a distant band can pull a mark far out, and the centre too.", "Densities of states are of both spins, and are converged to about 5%, except beside narrow peaks and in dips. Those at the Fermi level are averaged over about 0.1 eV, so beside a steep edge they take in its tail.", "The rest of the states lies in shells that aren't named, such as most elements' outer s, or in no orbital, as between the atoms. Most metals' empty p shells aren't projected on, so their neighbours' counts and shares take in part of that weight.", "The d shell of Sc is wide enough to take in part of the neighbours' states, so its weight in the filled states and at the Fermi level can be too high."], "caution": "The crystal's structure or ground state is in some doubt; see the notes after the results.", "structure": {"cell": {"a": 16.43, "b": 3.357, "c": 11.294, "beta": 132.27}, "sites": [["Sc", "4i", 0.0417, 0, 0.7269], ["Sc", "4i", 0.2953, 0, 0.9369], ["Sc", "4i", 0.3368, 0, 0.6544], ["Sc", "4i", 0.3605, 0, 0.4026], ["Mg", "2a", 0, 0, 0], ["C", "4i", 0.1483, 0, 0.4667], ["C", "4i", 0.3341, 0, 0.1744]], "relaxed_in": "r²SCAN", "starting_structure": "a calculated one from the Alexandria database"}, "values": {"filled_shells": {"Sc 3d": {"electrons_per_atom": 1.8, "centre_eV": -1.9, "lower_mark_eV": null, "upper_mark_eV": -0.3}, "C 2p": {"electrons_per_atom": 3.6, "centre_eV": -2.47, "lower_mark_eV": -3.7, "upper_mark_eV": -1.5}}, "states_at_the_fermi_level_per_eV_per_atom": 0.58, "mean_states_per_eV_per_atom_in_ranges_from_the_fermi_level": {"−1.5 to 0 eV": 0.44, "−0.3 to 0 eV": 0.55, "0 to 0.3 eV": 0.79, "0 to 1.5 eV": 0.68}, "shares_at_the_fermi_level_percent": {"Sc 3d": 82, "C 2p": 3, "the rest": 15}, "states_at_the_fermi_level_per_eV_per_atom_of_its_element": {"Sc 3d": 0.78, "C 2p": 0.054}}, "ground_state": {"method": "r²SCAN", "program": "our DFT code", "energy_above_hull_meV_per_atom": 35, "magnetic_order": "ferromagnetic", "kind_of_order_is_decided_in_this_method": false}, "notes_on_the_results": {"notes": ["Part of Sc 3d lies far down, among the s bands, which pull its lower mark down to −6.2 eV, so that isn't given as a value.", "Within 1.5 eV of the Fermi level the density of states, per eV and atom and averaged over about 0.1 eV, is highest (0.88) at +0.25 eV. Within 1.5 eV of the Fermi level it is lowest (0.17) at −1.35 eV.", "The remaining notes are on the crystal's structure and ground state.", "The magnetic order is undecided, since the lowest states are too close to rank with confidence. DFT often gives a metal weak moments that the real one lacks, so this one's may not be real."]}, "run_times": {"this_property": ["Our DFT code, r²SCAN single point with density of states (13 atoms, 11×11×11 k-mesh, 20×20×20 k-mesh for the density of states, spin-polarised): 6.1 min on 16 vCPUs (AMD EPYC).", "Our DFT code, r²SCAN single point with density of states (13 atoms, 17×17×17 k-mesh, 20×20×20 k-mesh for the density of states, spin-polarised): 9.4 min on 32 vCPUs (AMD EPYC).", "Together these used 6.7 vCPU-hours."]}}